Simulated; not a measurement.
{"material": "amorphous Sn₃₉Zn₃₀In₁₆Ge₁₅ oxide", "family": "amorphous oxide semiconductors", "design": {"base": "Sn", "second": "Zn", "second_percent": 30, "third": "Ge", "third_percent": 15, "fourth": "In", "fourth_percent": 16}, "nominal_atomic_percent": {"Ge": 5.73, "In": 6.11, "O": 61.83, "Sn": 14.89, "Zn": 11.45}, "method": "One cell of this glass, which learned potentials quenched from the melt and DFT then relaxed. One cell's values scatter about the glass's. Springs kept the hot anions from pairing. So fast a quench leaves more disorder than a real glass has, and the composition may really crystallise or unmix. VASP then calculated the cells in r²SCAN+rVV10 at one k-point, without spin. A cell counts as relaxed if no force is over 0.15 eV/Å. A learned potential proposes how the ions follow a strain or a field, and directions in which it slides are pinned. That can leave one cell's modulus a fifth too high. The moduli are Voigt's averages, an upper bound. Neighbours are counted within 1.32 times the cation's usual distance to its three nearest anions, and their means are over the cations. The mean bond length averages each kind of bond's median. The formation energy is from the elements' crystals and molecules, whose runs had their own cutoff and k-meshes, with no correction. The electrons' responses are plain r²SCAN's. The spectrum is of independent electrons on a finer mesh, with the empty bands raised by HSE06's shift. Tauc's line is fitted where α is 30,000 to 200,000 per cm, and no gap is given where it ends well below the cells' lowest transitions. The index is at 633 nm, from ε∞ in a finite field, with that spectrum's dispersion.", "check_against_measurements": {"summary": "Against measurements on dense films and bulk glasses of oxides and oxynitrides, this method's mean error, and its root-mean-square error in a change, were: density 1% low and 5% (45 cases); Young's modulus 18% low and 21% (29 cases); index 1% high and 3% (34 cases); dielectric constant κ 3% low and 37% (76 cases); Tauc gap 13% low and 23% (31 cases, and 1 with no value). Over amorphous materials of all sorts, they were 1% high and 2% for 50 bond lengths, and 1% high and 13% for 53 coordination numbers. No formation energy or thermal conductivity was compared.", "properties": {"density": {"bar": "met", "least_change_taken_as_resolved": "12%"}, "Young's modulus": {"bar": "missed, with an error in a change of 21% (23% among films), against a bar of 11% and 64% for predicting no change", "least_change_taken_as_resolved": "26%"}, "refractive index": {"bar": "missed, with an error in a change of 4.1% among films, against a bar of 3.5% and 19% for predicting no change", "least_change_taken_as_resolved": "7%"}, "dielectric constant κ": {"bar": "missed, with an error in a change of 37% (45% among films), against a bar of 15% and 90% for predicting no change", "least_change_taken_as_resolved": "57%"}, "mean bond length": {"bar": "missed, with an error in a change of 2.7% among films, against a bar of 2% and 22% for predicting no change", "least_change_taken_as_resolved": "4%"}, "mean coordination number": {"bar": "missed, with an error in a change of 13% (15% among films), against a bar of 10% and 69% for predicting no change", "least_change_taken_as_resolved": "17%"}}}, "atoms_in_the_cell": {"Ge": 6, "In": 6, "O": 63, "Sn": 15, "Zn": 12}, "density_g_per_cm3": 6.035, "youngs_modulus_gpa": 102.261, "mean_coordination": 5.205, "mean_bond_length_angstrom": 2.034, "formation_energy_ev_per_atom": -1.698, "bulk_modulus_gpa": 101.57, "shear_modulus_gpa": 38.38, "failures": [], "structure_from_the_learned_potential": {"cubic_cell_side_angstrom": 10.91, "positions_angstrom": {"Ge": [[9.858, 9.216, 5.745], [3.87, 6.26, 5.289], [0.765, 9.466, 1.273], [4.657, 9.385, 3.64], [10.54, 3.457, 1.378], [5.971, 0.846, 8.371]], "In": [[6.146, 5.422, 7.857], [2.068, 1.082, 2.805], [7.025, 5.95, 0.045], [4.96, 10.827, 0.656], [6.28, 8.394, 6.596], [6.58, 5.81, 3.865]], "O": [[0.451, 8.337, 5.491], [3.741, 9.331, 10.634], [1.012, 0.803, 8.692], [1.702, 5.548, 9.631], [3.293, 2.76, 3.494], [2.574, 6.082, 1.179], [4.204, 8.324, 7.444], [8.619, 8.272, 6.602], [1.342, 8.57, 8.117], [10.261, 6.889, 3.465], [9.066, 9.728, 4.257], [10.386, 10.507, 6.908], [7.418, 7.61, 3.891], [4.92, 8.212, 2.372], [5.755, 3.652, 6.91], [7.055, 3.829, 4.295], [4.566, 1.382, 7.408], [1.991, 8.436, 2.045], [3.573, 8.131, 4.713], [0.648, 3.088, 10.83], [3.59, 4.496, 5.613], [3.087, 0.998, 0.941], [6.841, 7.321, 8.482], [6.075, 2.214, 1.762], [2.246, 6.602, 6.17], [2.629, 10.641, 6.317], [2.052, 2.722, 6.735], [9.301, 0.027, 9.872], [0.683, 1.38, 4.815], [10.494, 8.139, 1.249], [1.67, 5.335, 3.464], [8.616, 1.526, 3.377], [6.934, 4.99, 1.883], [0.356, 10.837, 2.258], [4.761, 6.661, 10.624], [7.922, 7.603, 0.878], [1.093, 9.955, 10.603], [9.477, 4.045, 2.886], [5.75, 10.632, 2.64], [8.559, 9.979, 1.629], [4.007, 5.311, 8.13], [9.062, 2.502, 0.857], [6.3, 9.525, 10.501], [6.016, 4.477, 9.852], [5.668, 1.232, 10.046], [9.513, 8.436, 9.314], [3.338, 3.056, 9.369], [0.612, 2.66, 2.621], [8.859, 5.633, 9.794], [4.457, 5.8, 3.575], [10.049, 3.249, 8.539], [6.114, 1.289, 4.937], [9.094, 2.529, 5.956], [8.104, 5.351, 6.967], [10.654, 5.213, 0.887], [4.002, 3.924, 0.848], [7.426, 1.718, 7.863], [5.768, 9.663, 5.032], [10.668, 5.918, 7.863], [5.587, 6.454, 5.846], [3.549, 10.822, 3.841], [0.06, 4.35, 5.337], [6.15, 10.113, 7.89]], "Sn": [[1.133, 0.967, 6.718], [10.166, 2.71, 4.276], [3.629, 4.996, 10.09], [3.304, 4.553, 2.553], [3.665, 7.806, 0.95], [7.128, 2.647, 5.963], [2.466, 8.68, 6.411], [0.741, 6.554, 2.058], [0.028, 9.915, 8.946], [8.859, 6.863, 8.137], [8.835, 8.182, 2.675], [10.746, 4.717, 9.701], [7.673, 3.183, 2.406], [3.812, 3.353, 7.41], [8.207, 9.302, 10.655]], "Zn": [[7.347, 10.842, 3.904], [1.915, 3.738, 5.049], [4.534, 0.229, 5.824], [4.978, 8.779, 9.172], [4.984, 1.597, 3.289], [2.103, 1.743, 10.27], [9.728, 4.239, 6.896], [9.067, 1.741, 9.048], [9.503, 0.717, 1.755], [5.534, 2.939, 0.027], [0.412, 6.309, 5.07], [1.598, 6.62, 8.083]]}}, "structure_relaxed_by_dft": {"cubic_cell_side_angstrom": 10.893, "positions_angstrom": {"Ge": [[9.844, 9.206, 5.731], [3.867, 6.254, 5.276], [0.78, 9.461, 1.288], [4.662, 9.364, 3.636], [10.528, 3.456, 1.365], [5.979, 0.827, 8.352]], "In": [[6.124, 5.421, 7.832], [2.064, 1.083, 2.824], [7.005, 5.944, 0.036], [4.945, 10.813, 0.661], [6.281, 8.389, 6.59], [6.575, 5.804, 3.86]], "O": [[0.464, 8.343, 5.454], [3.715, 9.312, 10.63], [1.009, 0.801, 8.691], [1.7, 5.533, 9.622], [3.29, 2.753, 3.502], [2.555, 6.077, 1.169], [4.204, 8.339, 7.43], [8.611, 8.25, 6.589], [1.328, 8.549, 8.1], [10.219, 6.876, 3.462], [9.054, 9.726, 4.243], [10.361, 10.492, 6.902], [7.39, 7.616, 3.884], [4.932, 8.178, 2.373], [5.744, 3.637, 6.912], [7.053, 3.824, 4.287], [4.558, 1.36, 7.399], [1.999, 8.428, 2.074], [3.577, 8.117, 4.704], [0.654, 3.078, 10.804], [3.586, 4.484, 5.606], [3.076, 0.991, 0.953], [6.833, 7.302, 8.493], [6.068, 2.201, 1.744], [2.244, 6.597, 6.16], [2.599, 10.634, 6.307], [2.034, 2.728, 6.751], [9.282, 0.021, 9.87], [0.687, 1.393, 4.808], [10.491, 8.13, 1.243], [1.655, 5.338, 3.461], [8.607, 1.53, 3.35], [6.912, 4.986, 1.876], [0.353, 10.831, 2.269], [4.754, 6.657, 10.607], [7.929, 7.576, 0.874], [1.092, 9.948, 10.593], [9.46, 4.045, 2.861], [5.744, 10.608, 2.636], [8.543, 9.963, 1.618], [3.983, 5.313, 8.115], [9.041, 2.509, 0.821], [6.274, 9.487, 10.512], [5.998, 4.472, 9.822], [5.67, 1.213, 10.028], [9.499, 8.415, 9.296], [3.347, 3.043, 9.363], [0.624, 2.668, 2.61], [8.847, 5.611, 9.779], [4.451, 5.783, 3.563], [10.037, 3.238, 8.522], [6.104, 1.294, 4.924], [9.085, 2.505, 5.936], [8.087, 5.339, 6.943], [10.651, 5.212, 0.876], [4.005, 3.929, 0.855], [7.429, 1.721, 7.855], [5.76, 9.656, 5.038], [10.657, 5.911, 7.836], [5.587, 6.446, 5.841], [3.537, 10.795, 3.845], [0.052, 4.342, 5.317], [6.221, 10.076, 7.9]], "Sn": [[1.109, 0.979, 6.717], [10.145, 2.713, 4.255], [3.624, 4.989, 10.078], [3.284, 4.542, 2.552], [3.662, 7.789, 0.963], [7.119, 2.646, 5.956], [2.46, 8.674, 6.398], [0.726, 6.549, 2.06], [0.025, 9.896, 8.936], [8.848, 6.844, 8.12], [8.812, 8.179, 2.67], [10.732, 4.707, 9.677], [7.657, 3.181, 2.389], [3.807, 3.342, 7.402], [8.184, 9.28, 10.631]], "Zn": [[7.337, 10.83, 3.897], [1.907, 3.731, 5.052], [4.503, 0.238, 5.795], [4.966, 8.744, 9.174], [4.982, 1.608, 3.277], [2.096, 1.725, 10.256], [9.712, 4.222, 6.876], [9.047, 1.748, 9.073], [9.488, 0.721, 1.715], [5.521, 2.927, 0.005], [0.399, 6.307, 5.072], [1.618, 6.592, 8.062]]}}, "run_times": ["melt and quench on the learned potential PET-MAD-S 1.6 (with VASP's single points, to correct its pressure), 6 runs (99 to 102 atoms): 2,956 to 5,161 s each on 16 vCPUs (AMD EPYC).", "r²SCAN+rVV10 relaxation in VASP, 6 runs (99 to 102 atoms): 884 to 4,177 s each on 16 vCPUs (AMD EPYC, Intel Xeon).", "r²SCAN response to a field in VASP, 4 runs (99 to 102 atoms): 2,309 to 3,538 s each on 16 vCPUs (AMD EPYC).", "r²SCAN response to a field in VASP (again, by damped steps, as the Born charges had missed their sum rule) (100 atoms): 2,877 s on 16 vCPUs (Intel Xeon).", "r²SCAN+rVV10 force constants in VASP, 4 runs (99 to 102 atoms): 1,460 to 2,000 s each on 16 vCPUs (AMD EPYC, Intel Xeon).", "r²SCAN+rVV10 elastic constants in VASP, 6 runs (99 to 102 atoms): 2,020 to 3,956 s each on 16 vCPUs (AMD EPYC, Intel Xeon).", "HSE06 levels in VASP, 4 runs (99 to 102 atoms): 245 to 449 s each on 16 vCPUs (AMD EPYC).", "r²SCAN optical spectrum in VASP, 4 runs (99 to 102 atoms): 1,354 to 2,536 s each on 16 vCPUs (AMD EPYC, Intel Xeon)."]}